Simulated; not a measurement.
{"formula": "Hf4Zn3Ga", "space_group": "Pmmm", "property": "orbital make-up of the electronic states", "method": {"name": "r²SCAN, with Löwdin's projections of the states", "program": "our DFT code", "known_error": "In our tests on 61 crystals, our DFT code and VASP agreed within 0.05 eV on a centre and 1 point on a share nine times in ten, but another choice of orbitals often changes a share by 10 to 60% of itself, and typically moves a centre by 0.1 eV, or by 0.3 for an early metal's d and 0.7 for a metal's p."}, "notes": ["Our DFT code projects the states on free atoms' orbitals, made orthogonal by Löwdin's method, and our own script averages over energy, so counts and shares are approximate.", "A shell's centre is the mean energy of the middle 80% of its filled states, over all its element's atoms, and its marks are the means around their 10% and 90% points. Its count includes its share of the bonds, so a formally empty shell has one too.", "In our tests against measurement (in arXiv:1505.05245 and arXiv:2007.11150), r²SCAN put the d states of Zn and Cd 1.6 to 3.2 eV too high.", "Energies are from the Fermi level, and states are counted down to −17 eV. A shell may have gaps between its marks, so its centre is a mean and needn't be a level. Weight in a distant band can pull a mark far out, and the centre too.", "Densities of states are of both spins, and are converged to about 5%, except beside narrow peaks and in dips. Those at the Fermi level are averaged over about 0.1 eV, so beside a steep edge they take in its tail.", "The rest of the states lies in shells that aren't named, such as most elements' outer s, or in no orbital, as between the atoms. Most metals' empty p shells aren't projected on, so their neighbours' counts and shares take in part of that weight.", "These states are calculated without spin–orbit coupling, which would split Hf 5d."], "structure": {"cell": {"a": 3.726, "b": 4.366, "c": 8.741}, "sites": [["Hf", "1a", 0, 0, 0], ["Hf", "1c", 0, 0, 0.5], ["Hf", "2r", 0, 0.5, 0.2506], ["Zn", "1f", 0.5, 0.5, 0], ["Zn", "2s", 0.5, 0, 0.2446], ["Ga", "1h", 0.5, 0.5, 0.5]], "relaxed_in": "r²SCAN", "starting_structure": "a calculated one from the Alexandria database"}, "values": {"filled_shells": {"Hf 5d": {"electrons_per_atom": 3.4, "centre_eV": -2.02, "lower_mark_eV": -5.7, "upper_mark_eV": -0.4}, "Zn 3d": {"electrons_per_atom": 9.9, "centre_eV": -7.43, "lower_mark_eV": -7.6, "upper_mark_eV": -7.2}, "Ga 4s": {"electrons_per_atom": 1.1, "centre_eV": -7.13, "lower_mark_eV": -8.9, "upper_mark_eV": -4.0}, "Ga 4p": {"electrons_per_atom": 2.6, "centre_eV": -2.95, "lower_mark_eV": -6.3, "upper_mark_eV": -0.9}}, "states_at_the_fermi_level_per_eV_per_atom": 0.51, "mean_states_per_eV_per_atom_in_ranges_from_the_fermi_level": {"−1.5 to 0 eV": 0.69, "−0.3 to 0 eV": 0.52, "0 to 0.3 eV": 0.55, "0 to 1.5 eV": 0.53}, "shares_at_the_fermi_level_percent": {"Hf 5d": 83, "Ga 4p": 4, "Zn 3d": 1, "the rest": 11}, "states_at_the_fermi_level_per_eV_per_atom_of_its_element": {"Hf 5d": 0.85, "Zn 3d": 0.011, "Ga 4s": 0.008, "Ga 4p": 0.18}}, "ground_state": {"method": "r²SCAN", "program": "our DFT code", "energy_above_hull_meV_per_atom": 72, "magnetic_order": "none"}, "notes_on_the_results": {"notes": ["Within 1.5 eV of the Fermi level the density of states, per eV and atom and averaged over about 0.1 eV, is highest (0.97) at −0.80 eV. It stays above half of that from −2.83 to +1.03 eV, which reaches beyond those 1.5 eV. Within 1.5 eV of the Fermi level it is lowest (0.39) at +1.20 eV."]}, "run_times": {"this_property": ["Our DFT code, r²SCAN single point with density of states (8 atoms, 320 k-points, 2,160-point k-mesh for the density of states): 25 s on 16 vCPUs (AMD EPYC)."]}}